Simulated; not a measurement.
{"formula": "Mg2Cd3TeS4", "space_group": "I-4m2", "property": "point defect", "of": {"defect": "S vacancy", "site": ["S", "4f", 0, 0.5, 0.6375]}, "method": {"name": "r²SCAN+rVV10 supercell at one k-point, searched from several starting structures in PBEsol, corrected for its size, and set against HSE06's band edges", "program": "VASP 6.6.1, with our DFT code for the band edges and the permittivity, and pydefect 0.10.1 for the correction", "known_error": "Seven anion vacancies' levels were 0.6 eV from measured ones on average; formation energies were 0.5 eV off for Schottky and Frenkel pairs, nearly all in halides, and a like calculation of neutral oxygen vacancies was 0.8 eV off."}, "notes": ["Charges from +2 to −2 were calculated, in a supercell of 90 atoms whose images lie 12.6 Å apart. There, at one mean-value k-point, away from Γ, VASP relaxed 14 defect structures with PBEsol, and then, with r²SCAN+rVV10, the best at each charge that the defect held. A relaxation stops, often at its first step in the second functional, once it is predicted to gain under 4 meV more in the first or 8 meV in the second, and that gain is counted. One that runs out of steps may have up to 50 meV left. The size correction (after Kumagai and Oba) uses a static permittivity of 8.2 to 8.3 by axis. Of two sites it is on the one that is lowest at a charge of +2, by 0.32 eV in PBEsol. Its other charges were started only there, and on another site its levels may differ.", "Only the nearest neighbours are listed, so longer bonds may be left out.", "The remaining notes are on the crystal's structure and ground state.", "The gap in r²SCAN+rVV10 is typically 20 to 30% too narrow, by our tests."], "caution": "Some of these results are doubtful; see the notes after them.", "values": {"host_band_gap_eV": 1.77, "stable_charges": [2, 0], "further_charges_may_be_stable": true, "transition_levels": [{"charges": "+2/0", "above_valence_band_eV": 0.48, "below_conduction_band_eV": 1.29}], "formation_energy_with_fermi_level_at_valence_band_top_eV": {"+2": 0.93, "+1": 2.15, "0": 1.9, "-1": 3.78, "-2": 5.92}, "formation_energy_with_fermi_level_in_mid_gap_eV": 1.9, "growth_for_these_energies": {"favours_the_defect": "most", "chemical_potentials_from_elements_at_0_K_eV": {"S": -1.57}, "in_equilibrium_with": ["the phases into which the crystal would decompose, in its place", "elemental Cd", "solid CdS from the Materials Project"]}, "opposite_growth": {"chemical_potentials_from_elements_at_0_K_eV": {"S": -0.54}, "in_equilibrium_with": ["the phases into which the crystal would decompose, in its place", "elemental Te", "solid CdS from the Materials Project", "solid CdTe from the Materials Project"], "adds_to_formation_energy_eV": 1.03}}, "structure": {"cell": {"a": 4.211, "c": 28.906}, "sites": [["Mg", "4e", 0, 0, 0.4066], ["Cd", "2a", 0, 0, 0], ["Cd", "4e", 0, 0, 0.1875], ["Te", "2c", 0, 0.5, 0.25], ["S", "4f", 0, 0.5, 0.0495], ["S", "4f", 0, 0.5, 0.6375]], "relaxed_in": "r²SCAN+rVV10", "starting_structure": "a calculated one, made by putting other elements into a structure from the Materials Project or the Crystallography Open Database and relaxing it with the learned potential PET-OMat"}, "ground_state": {"method": "r²SCAN+rVV10", "program": "our DFT code", "energy_above_hull_meV_per_atom": 51, "magnetic_order": "none"}, "notes_on_the_results": {"notes": ["Aligned by the mean electrostatic potential, HSE06's valence-band top lies 0.26 eV below r²SCAN+rVV10's, and its conduction-band bottom 0.18 eV above r²SCAN+rVV10's, whose gap is 1.32 eV with the supercell's settings. These values leave out spin–orbit coupling, which narrows the ground state's gap by 0.09 eV. Unless it is said below, a deep level stays put while those edges move, so its depth changes by that edge's shift.", "The level (+2/0) takes more than one electron at once (negative U), and there the charge +1 lies 0.74 eV higher. No negative state was found to be stable in the gap (though the crossing (0/−1) lies only 0.10 eV inside the conduction band).", "At a charge of +2, its 2 nearest Mg (at first 2.46 Å away) move about 0.65 Å outwards, and its 2 nearest Cd (at first 2.55 Å away) move about 0.9 Å outwards. At a charge of 0, its 2 nearest Mg (at first 2.46 Å away) move about 0.05 Å outwards, and its 2 nearest Cd (at first 2.55 Å away) move about 0.7 Å inwards.", "At a charge of −2 it or the atoms near it can rearrange, but the best such structure that was found misses being stable by 0.48 eV where it comes nearest: one Cd atom nearby moves 1.1 Å towards the site, and then has 1 S at 2.79 Å, 1 Mg at 2.81 Å, 2 Te at 3.03 to 3.24 Å and 1 Cd at 3.21 Å, while one other Cd atom moves 1.0 Å towards the site.", "These energies put the crystal 51 meV per atom above its competing phases of other formulas, so it is taken as level with them, which narrows the chemical potentials' range or fixes them.", "With the Fermi level at the conduction-band bottom, Te on S's site and a distant vacancy of Te together cost 1.3 eV less, so there this vacancy may turn into such a pair.", "No growth is in equilibrium with so unstable a crystal. Its own atoms' chemical potentials are on average 0.05 eV higher than those that are used, and one element's may be many times that, which would shift the formation energies, but not the levels."]}, "run_times": {"this_property": ["Our DFT code, r²SCAN single point, 2 runs (10 atoms): 8 s (49 k-points) and 33 s (243 k-points) on 4 vCPUs (Intel Xeon).", "Our DFT code, r²SCAN single point with band energies, 2 runs (10 atoms, 49 k-points): 5 s (bands at 8 k-points) and 15 s (bands at 34 k-points) on 4 vCPUs (AMD EPYC).", "Our DFT code, HSE06 single point with band energies (10 atoms, 81 k-points, bands at 1 k-point): 97 s on 16 vCPUs (AMD EPYC).", "Our DFT code, r²SCAN single point with band energies (10 atoms, 81 k-points, bands at 4 k-points): 11 s on 4 vCPUs (AMD EPYC).", "Our DFT code, r²SCAN DFPT Γ-point phonons, permittivity and Born charges with their ground state (10 atoms, 81 k-points, 200-point k-mesh for the density and further k-points of its own for the field's response): 67 s on 16 vCPUs (AMD EPYC).", "pydefect, finite-size charge corrections, 15 runs: 2 to 3 s each on 4 vCPUs (AMD EPYC), summing to 39 s.", "Its runs, timed or not, include those on the perfect crystal, and any on an element, but not those behind its hull of competing phases."]}}